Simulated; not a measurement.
{"formula": "Ca(OH)Cl", "space_group": "P6_3mc", "property": "point defect", "of": {"defect": "interstitial Cl"}, "method": {"name": "r²SCAN supercell at one k-point, searched from several starting structures in PBEsol, relaxed in VASP, given its energies by single points in our DFT code, corrected for its size, and set against HSE06's band edges", "program": "VASP 6.6.1 for the supercells' structures, with our DFT code for their energies, our DFT code for the band edges and the permittivity, and pydefect 0.10.1 for the correction", "known_error": "This sort of defect wasn't checked systematically, but donors' levels deeper than 0.1 eV were 0.4 eV from measured ones on average, and anion vacancies' 0.6 eV; formation energies were 0.5 eV off for Schottky and Frenkel pairs, nearly all in halides, and a like calculation of neutral oxygen vacancies was 0.8 eV off. All those tests but the oxygen vacancies' had VASP's energies for the supercells, and not our DFT code's. The cells weren't relaxed again in our DFT code, which would usually change the energies only slightly. A capture's relaxation and emission peak are more sensitive to that."}, "notes": ["Charges from +1 to −1 were calculated, in a supercell of 56 atoms whose images lie 10.2 Å apart. There, at one mean-value k-point, away from Γ, VASP relaxed twelve defect structures with PBEsol, and then, with r²SCAN, the best at each charge that the defect held. A relaxation stops, often at its first step in the second functional, once it is predicted to gain under 4 meV more in the first or 8 meV in the second, and that gain is counted. One that runs out of steps may have up to 50 meV left. The size correction (after Kumagai and Oba) uses a static permittivity of 6.2 to 7.0 by axis.", "The remaining notes are on the crystal's structure and ground state.", "The gap in r²SCAN is typically 20 to 30% too narrow, by our tests."], "caution": "Some of these results are doubtful; see the notes after them.", "structure": {"cell": {"a": 3.866, "c": 9.81}, "sites": [["Ca", "2b", "1/3", "2/3", 0], ["O", "2a", 0, 0, 0.0667], ["H", "2a", 0, 0, 0.1652], ["Cl", "2b", "1/3", "2/3", 0.3164]], "relaxed_in": "r²SCAN", "starting_structure": "a calculated one from the Materials Project"}, "values": {"host_band_gap_eV": 6.89, "stable_charges": [1, 0, -1], "transition_levels": [{"charges": "+1/0", "above_valence_band_eV": 1.82, "below_conduction_band_eV": 5.07}, {"charges": "0/-1", "above_valence_band_eV": 2.2, "below_conduction_band_eV": 4.69}], "formation_energy_with_fermi_level_at_valence_band_top_eV": {"+1": 1.09, "0": 2.92, "-1": 5.12}, "formation_energy_with_fermi_level_in_mid_gap_eV": 1.67, "growth_for_these_energies": {"favours_the_defect": "most", "chemical_potentials_from_elements_at_0_K_eV": {"Cl": -1.2}, "in_equilibrium_with": ["Cl₂ gas at 1000 K and 1 bar"]}, "opposite_growth": {"chemical_potentials_from_elements_at_0_K_eV": {"Cl": -2.25}, "in_equilibrium_with": ["H₂ gas at 1000 K and 1 bar", "solid CaO from the Materials Project"], "adds_to_formation_energy_eV": 1.05}, "unpaired_electrons": {"+1": 0, "0": 1, "-1": 0}, "capture_of_a_carrier": {"charge_before": 0, "captures": "electron", "zero_phonon_line_eV": 4.7, "relaxation_energy_eV": 1.45, "mean_phonon_energy_meV": null, "huang_rhys_factor": null, "classical_barrier_to_nonradiative_capture_eV": null, "emission_peak_if_radiative_eV": 3.24, "emission_width_at_300_K_eV": 0.78}}, "ground_state": {"method": "r²SCAN", "program": "our DFT code", "energy_above_hull_meV_per_atom": 0, "magnetic_order": "none"}, "notes_on_the_results": {"notes": ["Aligned by the mean electrostatic potential, HSE06's valence-band top lies 0.62 eV below r²SCAN's, and its conduction-band bottom 0.17 eV above r²SCAN's, whose gap is 6.11 eV with the supercell's settings. Unless it is said below, a deep level stays put while those edges move, so its depth changes by that edge's shift.", "The formation energies and levels are from single points in our DFT code with r²SCAN, at the same k-point, on the structures that VASP relaxed: the perfect cell's and the defect's at charges of +1, 0 and −1. The elements' energies are our DFT code's too, as the chemical potentials are. The structures, the spins, the orbitals that decide which states count and the relaxation that follows a capture are VASP's. So are r²SCAN's own gap and band edges above, and the energy by which the perfect crystal traps a carrier, which therefore compares only roughly with the energies here.", "At a charge of −1, it has 3 H at 2.53 Å, 4 Ca at 2.73 Å, 3 O at 2.79 Å and 3 Cl at 3.03 Å. At a charge of 0, with one unpaired electron and 85% of the atoms' spin on one O and one Cl, it has 1 O at 2.32 Å, 1 H at 2.47 Å, 1 Ca at 2.64 Å and 1 Cl at 2.92 Å, and one H atom has moved 2.0 Å away from it. At a charge of +1, it has 1 O at 1.83 Å, 1 H at 2.19 Å and 1 Cl at 2.36 Å, and one H atom has moved 1.5 Å away from it.", "From its element at 0 K, whatever else that would form, it costs 1.20 eV less.", "At a charge of 0 the defect can capture an electron from the conduction-band bottom, which frees 4.70 eV. The atoms then rearrange, by 16.7 amu^½ Å in mass-weighted distance, and give 1.45 eV to phonons, so the emission peaks at 3.24 eV. Of that relaxation, 0.39 eV is the correction for the cell's size, mostly for the ions' polarisation beyond it. The motion and its forces are only those within the cell. An atom moves by 1.5 Å or more, so that distance is too long if a like site lies nearer. By the forces that set off that motion, the phonons' mean energy is 64 meV, and so the Huang–Rhys factor is 23. That makes the band 0.72 eV wide at half its height in the cold, and 0.78 eV at 300 K. The two states' parabolas cross 1.8 eV up, which is the classical barrier to capture without light. Any error in HSE06's gap passes into these energies. One pair of parabolas doesn't describe so long a move, so the phonons' energy, the Huang–Rhys factor and the barrier can't be trusted. The electron is taken from its band's edge, though by this method it first traps itself in this crystal, by perhaps 0.22 eV, which would lower the zero-phonon line by as much. In our tests in GaN, this method's emission peaks were 0.15 to 0.9 eV too low.", "Cl₂, H₂ and O₂ are taken as no richer than at 1000 K and 1 bar, and all else is at 0 K. With the Fermi level less than 1.78 eV below the conduction-band bottom its energy is below zero, so it would form until it had pushed the Fermi level back.", "Each charge's spin was chosen at a k-point that splits degenerate levels, and in PBEsol unless another came close there, so a higher one may be the true one. Only its likeliest places were calculated, so a lower one may have been missed. At a charge of 0 it has pushed one H so far that it may have taken that atom's site, and left that atom as the interstitial. The two may then cost less apart. Only the nearest neighbours are listed, so longer bonds may be left out. HSE06 often makes so wide a gap too narrow, by a few tenths of an eV or, in the widest, by over 2 eV, so levels may lie further from one edge or both than is given, and one just inside the true gap may be missed. The edges' error also passes into the formation energies of charged states, and of those with a shallow or localised carrier."]}, "run_times": {"this_property": ["Our DFT code, r²SCAN single point (8 atoms, 108 k-points): 7 s on 4 vCPUs (Intel Xeon).", "Our DFT code, HSE06 single point with band energies (8 atoms, 50 k-points, bands at 1 k-point): 7 s on 16 vCPUs (AMD EPYC).", "Our DFT code, r²SCAN single point with band energies (8 atoms, 192 k-points, bands at 4 k-points): 8 s on 4 vCPUs (Intel Xeon).", "Our DFT code, r²SCAN DFPT Γ-point phonons, permittivity and Born charges with their ground state (8 atoms, 108 k-points, further k-points of its own for the field's response): 23 s on 4 vCPUs (AMD EPYC).", "pydefect, finite-size charge corrections, 14 runs: 2 to 4 s each on 4 vCPUs, summing to 33 s.", "Our DFT code, r²SCAN single point, 4 runs (1 k-point): from 12 s (57 atoms, charged cell) to 32 s (57 atoms, spin-polarised) on 4 vCPUs (Intel Xeon), summing to 75 s.", "Its runs, timed or not, include those on the perfect crystal, and any on an element, but not those behind its hull of competing phases."]}}